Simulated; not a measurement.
{"formula": "PtSb2", "space_group": "Pa-3", "property": "Seebeck coefficient against doping and temperature", "of": {"carriers": "holes"}, "method": {"name": "Boltzmann equation at a constant relaxation time, on r²SCAN's bands with spin–orbit coupling", "program": "The DFT code and BoltzTraP2 26.3.1", "known_error": "In our tests on six undoped semimetals at 300 K, it had the wrong sign in four, and missed the measured coefficients by 9 to 177 μV/K. In later tests with the DFT code on ScAs and WSi₂, whose bands overlap by over 1 eV, it had the right signs, and missed their small coefficients by up to 7 μV/K. In our tests on 18 doped crystals with gaps under 1 eV in r²SCAN, it missed 76 measured coefficients by 24 μV/K in the median, and nine in ten by under 100."}, "notes": ["BoltzTraP2 interpolated the bands from 350 k-points that symmetry leaves distinct, and misses further points near the edges by about 1 meV.", "In an intermetallic compound of a transition metal, HSE06 can make the gap far too wide.", "Each mass is that of one parabolic band with as many holes and the same conductivity or Seebeck coefficient. Those are of the holes alone, and count the undoped crystal's own among them.", "While one sign of carrier conducts, the coefficient depends on how the relaxation time changes with energy, and not on its length. The second set of values has scattering in proportion to the density of states, which in doped crystals missed measurements by more, nearly always falling short, and sometimes had the wrong sign.", "The highest power factor is sought among the dopings of 10¹⁷ to 10²¹ per cm³ that give the coefficient the carriers' own sign, and leave the Fermi level within 0.5 eV of the gap.", "Doping only moves the Fermi level in the static crystal's bands, which is crude at 10²¹ per cm³. Phonon drag and polarons are left out, and whether the crystal can be so doped or so heated isn't calculated."], "caution": "Some of these results are doubtful; see the notes after them.", "structure": {"cell": {"a": 6.504}, "sites": [["Pt", "4a", 0, 0, 0], ["Sb", "8c", 0.3755, 0.3755, 0.3755]], "relaxed_in": "r²SCAN", "starting_structure": "a measured one from the Crystallography Open Database"}, "values": {"net_doping_per_cm3": [1e+18, 1e+19, 1e+20, 1e+21], "seebeck_coefficient_microvolt_per_K": {"300 K": [62, 144, 162, 48], "600 K": [64, 82, 172, 86], "900 K": [46, 52, 106, 108]}, "seebeck_coefficient_with_scattering_by_density_of_states_microvolt_per_K": {"300 K": [-18, 4, 65, 23], "600 K": [-5, 1, 48, 51], "900 K": [-3, 0, 24, 64]}, "conductivity_over_relaxation_time_1e18_per_ohm_m_s": {"300 K": [2.2, 2.6, 12, 92], "600 K": [9.2, 9.4, 14, 84], "900 K": [20, 20, 22, 77]}, "undoped_seebeck_coefficient_microvolt_per_K": {"300 K": 51, "600 K": 63, "900 K": 45}, "undoped_seebeck_coefficient_with_scattering_by_density_of_states_microvolt_per_K": {"300 K": -20, "600 K": -5, "900 K": -3}, "undoped_conductivity_over_relaxation_time_1e18_per_ohm_m_s": {"300 K": 2.2, "600 K": 9.2, "900 K": 20}, "undoped_carriers_of_each_sign_per_cm3": {"300 K": 9e+18, "600 K": 4.8e+19, "900 K": 1.2e+20}, "fermi_level_below_the_valence_band_top_eV": {"300 K": [-0.02, 0.0, 0.06, 0.22], "600 K": [-0.03, -0.02, 0.02, 0.2], "900 K": [-0.04, -0.04, 0.0, 0.18]}, "conductivity_mass_in_electron_masses": {"300 K": [0.23, 0.23, 0.23, 0.31], "600 K": [0.26, 0.26, 0.27, 0.34], "900 K": [0.31, 0.31, 0.31, 0.37]}, "seebeck_mass_in_electron_masses": {"300 K": [1.3, 1.3, 1.5, 1.6], "600 K": [1.6, 1.6, 1.6, 1.5], "900 K": [1.5, 1.5, 1.5, 1.4]}, "highest_power_factor_over_relaxation_time_1e10_W_per_m_K2_s": {"300 K": 37, "600 K": 80, "900 K": 96}, "doping_at_that_power_factor_per_cm3": {"300 K": 2e+20, "600 K": 4e+20, "900 K": 7e+20}, "seebeck_coefficient_at_that_power_factor_microvolt_per_K": {"300 K": 114, "600 K": 138, "900 K": 128}, "gap_of_these_bands_eV": 0.01}, "ground_state": {"method": "r²SCAN", "program": "dft", "energy_above_hull_meV_per_atom": 0, "magnetic_order": "none"}, "notes_on_the_results": {"notes": ["The undoped crystal's own electrons and holes change the coefficient by 10 μV/K or more up to 10¹⁹ per cm³ at 300 K, up to 10²⁰ at 600 K and up to 10²⁰ at 900 K, and the second set's often at heavier doping and lower temperature too. Those values hang on the gap, and on giving electrons and holes the same relaxation time. HSE06 gives these bands a gap of 0.11 eV.", "The bands have a gap of 0.01 eV, against a gap or overlap of under 0.05 eV without spin–orbit coupling. A narrow gap or an overlap can change much with the method, and these results with it.", "Within 0.3 eV of their top, the valence bands have maxima at a point near k = (0.23, 0, 0) (6 valleys) and at a point near k = (0.33, 0, 0.32) (12 valleys, 0.05 eV lower). Here k is in the reciprocal axes of the conventional cell. Valleys with a barrier of under 15 meV between them count as one.", "If the real crystal has a gap, even HSE06 may leave it too narrow or closed, since the structure was relaxed without one, which can move the bonds that set it.", "The undoped values hang on the gap, and the coefficient above all on the assumption that electrons and holes have the same relaxation time. At 300, 600 and 900 K the two sets disagree even in its sign, so the bands alone don't settle it.", "The remaining notes are on the crystal's structure and ground state.", "The ground state's bands, in r²SCAN, touch or overlap only slightly, and that functional can close a real gap."]}, "run_times": {"this_property": ["r²SCAN+SOC single point with band energies, 4 runs (12 atoms, 250 k-points): from 20 s (bands at 15 k-points) to 78 s (bands at 166 k-points) on 16 vCPUs (AMD EPYC), summing to 3.2 min.", "BoltzTraP2, band interpolation and Boltzmann transport (12 atoms, 9 bands, 350 irreducible k-points): 7 s on 4 vCPUs (AMD EPYC).", "BoltzTraP2, band interpolation and search for valleys (12 atoms, 9 bands, 350 irreducible k-points): 7 s on 4 vCPUs (AMD EPYC).", "Together these used 53 vCPU-minutes."]}}